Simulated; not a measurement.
{"formula": "HfSiO4", "space_group": "I4_1/amd", "property": "a dopant's or impurity's charge states, levels and formation energy", "of": {"defect": "Ni on Si's site"}, "series": ["Guests on Si's site in HfSiO4 (I4_1/amd)", "Ni on Si's site in different crystals"], "results": {"r²SCAN": {"method": {"name": "r²SCAN supercell at one k-point, searched from several starting structures in PBEsol, corrected for its size, and set against HSE06's band edges", "program": "VASP 6.6.1 for the supercells and the alignment of the band edges, and our DFT code for the host's permittivities, gap in HSE06 and competing phases, with our own scripts for the search, the relaxations and the size correction", "known_error": "As it's run here, against 45 measured levels of 3d metals on a site (19 in Si or Ge), this method was 0.21 eV off on average, or 17% of the gap (101% at worst), and mostly too high, where guessing mid-gap is 24% off. Any that it didn't find in the gap (8) count as at its edge. That missed our pass mark, since it often mistook the change from one guest to another. As it's run here, 30 levels of 3d metals were 0.19 eV from measured ones on average, or 22% of their mean depth, and mostly too high. Any that it didn't find in the gap (1) count as at its edge. The tests of the method as it's run here weren't blind: the calculation, and our rules for which values count, were refined after results on those cases had been seen, though nothing was fitted to them. With earlier builds and no larger supercell, a blind test passed our mark on 28 levels of Ti to Cu, nearly all in tetrahedral semiconductors, whose depths were 0.18 eV from measured ones on average (21% of the mean depth), though both in gaps of over 3.5 eV were 0.8 eV too high. Formation energies were checked only for 8 interstitial 3d metals in Si, and were 0.43 eV (16%) from measured ones on average, and mostly too low.", "formation_energies": "They are VASP's, all raised by 0.01 eV, which is our DFT code's difference from it on single points at a charge of −1, each with its own elements. That is because VASP's PAW files here are lighter. At a charge of −3 the shifted energy still lies about 0.13 eV below our DFT code's."}, "values": {"host_band_gap_in_HSE06_eV": 7.25, "stable_charges": [2, 1, 0, -1, -2, -3, -4], "transition_levels": [{"charges": "+2/+1", "above_valence_band_eV": 0.18, "below_conduction_band_eV": 7.07}, {"charges": "+1/0", "above_valence_band_eV": 1.05, "below_conduction_band_eV": 6.19}, {"charges": "0/-1", "above_valence_band_eV": 1.83, "below_conduction_band_eV": 5.41}, {"charges": "-1/-2", "above_valence_band_eV": 3.84, "below_conduction_band_eV": 3.4}, {"charges": "-2/-3", "above_valence_band_eV": 6.46, "below_conduction_band_eV": 0.79}, {"charges": "-3/-4", "above_valence_band_eV": 6.82, "below_conduction_band_eV": 0.42}], "formation_energy_with_fermi_level_at_valence_band_top_eV": {"+1": 1.89, "0": 2.94, "-1": 4.78, "-2": 8.62, "-3": 15.07, "-4": 21.89}, "formation_energy_with_fermi_level_in_mid_gap_eV": 1.15, "growth_for_these_energies": {"favours_the_defect": "most", "chemical_potentials_from_elements_at_0_K_eV": {"Ni": -1.31, "Si": -7.1}, "in_equilibrium_with": ["O₂ gas at 1000 K and 1 bar", "solid NiO from the Materials Project", "solid HfO₂ from the Materials Project"]}, "unpaired_electrons": {"+2": null, "+1": null, "0": null, "-1": 3, "-2": 2, "-3": 1, "-4": 0}, "capture_of_a_carrier": {"charge_before": -2, "captures": "hole", "zero_phonon_line_eV": 3.84, "relaxation_energy_eV": 0.92, "mean_phonon_energy_meV": 80, "huang_rhys_factor": 11.4, "classical_barrier_to_nonradiative_capture_eV": 2.34, "emission_peak_if_radiative_eV": 2.93, "emission_width_at_300_K_eV": 0.67}}, "bader_charges": {"method": "Bader's partition of r²SCAN's density in our DFT code, on VASP's structures and spins, in units of e. They are usually much smaller than formal charges.", "by_the_cell's_charge": {"+2": {"guest": 1.58, "atom_that_it_replaces": 3.32, "nearest_neighbours": [{"element": "O", "count": 4, "mean_charge": -0.94, "in_the_perfect_crystal": -1.53}]}, "+1": {"guest": 1.59, "atom_that_it_replaces": 3.32, "nearest_neighbours": [{"element": "O", "count": 4, "mean_charge": -0.97, "in_the_perfect_crystal": -1.53}]}, "0": {"guest": 1.55, "atom_that_it_replaces": 3.32, "nearest_neighbours": [{"element": "O", "count": 4, "mean_charge": -1.09, "in_the_perfect_crystal": -1.53}]}, "−1": {"guest": 1.52, "atom_that_it_replaces": 3.32, "nearest_neighbours": [{"element": "O", "count": 4, "mean_charge": -1.21, "in_the_perfect_crystal": -1.53}]}, "−2": {"guest": 1.26, "atom_that_it_replaces": 3.32, "nearest_neighbours": [{"element": "O", "count": 4, "mean_charge": -1.28, "in_the_perfect_crystal": -1.53}]}, "−3": {"guest": 0.85, "atom_that_it_replaces": 3.32, "nearest_neighbours": [{"element": "O", "count": 4, "mean_charge": -1.28, "in_the_perfect_crystal": -1.53}]}, "−4": {"guest": 0.35, "atom_that_it_replaces": 3.32, "nearest_neighbours": [{"element": "O", "count": 2, "mean_charge": -1.25, "in_the_perfect_crystal": -1.53}]}}}, "second_code": {"method": "Our DFT code repeated the stable states in r²SCAN as single points on VASP's structures and spins, with its own PAW files and its own energies of the elements. It then searched each for a lower electronic state, with the spin free and the atoms held. The structures, the band edges, any change in a larger supercell and any hydrogen-like estimate are taken from the first calculation, so those aren't checked.", "levels_above_valence_band": {"(+2/+1)": {"VASP_eV": 0.18, "dft_eV": 0.17, "difference_as_percent_of_the_gap": -0.2}, "(+1/0)": {"VASP_eV": 1.05, "dft_eV": 1.09, "difference_as_percent_of_the_gap": 0.5}, "(0/−1)": {"VASP_eV": 1.83, "dft_eV": 1.91, "difference_as_percent_of_the_gap": 1.1}, "(−1/−2)": {"VASP_eV": 3.84, "dft_eV": 3.9, "difference_as_percent_of_the_gap": 0.9}, "(−2/−3)": {"VASP_eV": 6.46, "dft_eV": 6.53, "difference_as_percent_of_the_gap": 1.0}, "(−3/−4)": {"VASP_eV": 6.82, "dft_eV": 6.79, "difference_as_percent_of_the_gap": -0.3}}, "formation_energy_from_the_elements_in_mid_gap": {"VASP_eV": 6.94, "dft_eV": 6.95, "difference_as_percent": 0.1}, "search_by_charge": {"+2": "It found a state 0.29 eV below its first run, with a net moment of 2.0 μB.", "+1": "It found no state more than 0.05 eV lower.", "0": "It found no state more than 0.05 eV lower.", "−1": "It found no state more than 0.05 eV lower.", "−2": "It found no state more than 0.05 eV lower.", "−3": "It found no state more than 0.05 eV lower.", "−4": "It found no state more than 0.05 eV lower."}}, "g0w0": {"method": "Our DFT code ran G₀W₀ from r²SCAN, without spin–orbit coupling, on the host's own cell, with a k-mesh of 3×3×3, and on the defect's closed shells, with the supercell's 96 sites and one k-point. A closed shell's quasiparticle gives the level with the atoms held, and our own code corrects that for the cell's size, taking its charge as a point. VASP's energy of the relaxation that follows is added where an electron leaves, and subtracted where one arrives. A level that takes several electrons at once is the mean of its steps. These levels weren't converged in the cell's size or checked against measurements, and a d or f level can depend strongly on the functional from which G₀W₀ starts.", "host's_gap_eV": 8.12, "levels": {"(−3/−4)": {"r²SCAN's_level_as_percent_of_HSE06's_gap": 94, "doubt": "Our DFT code warned of this quasiparticle, or it mixes several of r²SCAN's orbitals.", "G₀W₀'s_level_above_its_valence_band_eV": 7.46, "as_percent_of_its_gap": 92, "steps": [{"from_charge": -4, "to_charge": -3, "G₀W₀'s_level_with_the_atoms_held_eV": 6.02, "r²SCAN's_relaxation_energy_eV": 1.44}]}}}}, "HSE06": {"method": {"name": "HSE06 supercell at one k-point, with the atoms relaxed from where r²SCAN left them after a search in PBEsol, and also from where the other hybrid did, and corrected for its size", "program": "Our DFT code, after the semilocal runs in VASP 6.6.1, with our own scripts for the search, the relaxations and the size correction", "known_error": "As it's run here, against 45 measured levels of 3d metals on a site (19 in Si or Ge), this method was 0.18 eV off on average, or 16% of the gap (101% at worst), where guessing mid-gap is 24% off. Any that it didn't find in the gap (7) count as at its edge. That missed our pass mark, since it often mistook the change from one guest to another. As it's run here, 30 levels of 3d metals were 0.18 eV from measured ones on average, or 21% of their mean depth. Any that it didn't find in the gap (5) count as at its edge. The tests of the method as it's run here weren't blind: the calculation, and our rules for which values count, were refined after results on those cases had been seen, though nothing was fitted to them."}, "values": {"host_band_gap_eV": 7.25, "stable_charges": [2, 1, 0, -1, -2, -3], "transition_levels": [{"charges": "+2/+1", "above_valence_band_eV": 0.03, "below_conduction_band_eV": 7.21}, {"charges": "+1/0", "above_valence_band_eV": 0.49, "below_conduction_band_eV": 6.75}, {"charges": "0/-1", "above_valence_band_eV": 1.28, "below_conduction_band_eV": 5.97}, {"charges": "-1/-2", "above_valence_band_eV": 3.59, "below_conduction_band_eV": 3.66}, {"charges": "-2/-3", "above_valence_band_eV": 6.81, "below_conduction_band_eV": 0.43}], "capture_of_a_carrier": {"charge_before": -1, "captures": "electron", "zero_phonon_line_eV": 3.66, "relaxation_energy_eV": 1.0, "mean_phonon_energy_meV": 86, "huang_rhys_factor": 11.6, "classical_barrier_to_nonradiative_capture_eV": 1.76, "emission_peak_if_radiative_eV": 2.66, "emission_width_at_300_K_eV": 0.72}}}, "DD-RSH-CAM": {"method": {"name": "DD-RSH-CAM supercell at one k-point, with the atoms relaxed from where r²SCAN left them after a search in PBEsol, and also from where the other hybrid did, and corrected for its size", "program": "Our DFT code, after the semilocal runs in VASP 6.6.1, with our own scripts for the search, the relaxations and the size correction", "known_error": "As it's run here, against 42 measured levels of 3d metals on a site (19 in Si or Ge), this method was 0.23 eV off on average, or 19% of the gap (89% at worst), where guessing mid-gap is 24% off. Any that it didn't find in the gap (7) count as at its edge. That missed our pass mark, since it often mistook the change from one guest to another. It gave no value for 3 more. As it's run here, 27 levels of 3d metals were 0.44 eV from measured ones on average, or 51% of their mean depth. We count that as a miss. Any that it didn't find in the gap (7) count as at its edge. It gave no value for 3 more, which may be the harder ones. The tests of the method as it's run here weren't blind: the calculation, and our rules for which values count, were refined after results on those cases had been seen, though nothing was fitted to them."}, "values": {"host_band_gap_eV": 8.89, "stable_charges": [2, 1, 0, -1, -2], "transition_levels": [{"charges": "+2/+1", "above_valence_band_eV": 1.22, "below_conduction_band_eV": 7.67}, {"charges": "+1/0", "above_valence_band_eV": 1.73, "below_conduction_band_eV": 7.16}, {"charges": "0/-1", "above_valence_band_eV": 2.11, "below_conduction_band_eV": 6.78}, {"charges": "-1/-2", "above_valence_band_eV": 4.45, "below_conduction_band_eV": 4.45}], "capture_of_a_carrier": {"charge_before": -2, "captures": "hole", "zero_phonon_line_eV": 4.45, "relaxation_energy_eV": 1.17, "mean_phonon_energy_meV": 87, "huang_rhys_factor": 13.5, "classical_barrier_to_nonradiative_capture_eV": 2.28, "emission_peak_if_radiative_eV": 3.27, "emission_width_at_300_K_eV": 0.78}}}}, "formation_energy_from_the_elements_in_mid_gap": {"about": "The guest comes from its element at 0 K, and any atom that it replaces returns to its own, so no compound limits their chemical potentials. The Fermi level is in the middle of HSE06's gap, and each method has its own lowest charge there. The elements have r²SCAN's structures and magnetic orders in each method, but for weak moments and moves worth under 0.05 eV, and any change that r²SCAN found in a larger supercell is added in each. Unless it's noted otherwise, the r²SCAN and rev-vdW-DF2 values are VASP's, shifted by our DFT code's difference from it on single points in r²SCAN. The HSE06 value comes from the same code and supercells as its levels, with no dispersion forces. The rev-vdW-DF2 value comes from single points in VASP on r²SCAN's structures and spins, at each charge within 0.5 eV of the lowest in r²SCAN. HSE06's and rev-vdW-DF2's formation energies haven't been checked against measurements. The charge in mid-gap is −1 in r²SCAN, −2 in HSE06, −1 in rev-vdW-DF2. HSE06's value rests on elemental Ni, and a hybrid is poorly suited to a magnetic metal.", "r²SCAN": {"program": "VASP, shifted towards our DFT code", "charge": -1, "energy_eV": 6.95}, "HSE06": {"program": "our DFT code", "charge": -2, "energy_eV": 6.5, "by_charge_with_fermi_level_at_valence_band_top_eV": {"+2": 8.35, "+1": 8.39, "0": 8.88, "−1": 10.16, "−2": 13.74, "−3": 20.55}}, "rev-vdW-DF2": {"program": "VASP, shifted towards our DFT code", "charge": -1, "energy_eV": 7.36}, "agreement": {"on_the_sign": "they agree", "spread_eV": 0.86, "spread_as_percent_of_the_mean_size": 12}}, "explaining_quantities": {"about": "These are for the first supercell, and the charges that came out stable, except those whose energy is only an estimate. Each functional relaxes from the last one's structure, and stops once it's predicted to gain under 8 meV more (16 in r²SCAN, after its first step), so distances may be a few hundredths of an Å off its own minimum, or still the last one's. One k-point can split bonds that should be equal, by as much as 6% for a soft centre in a narrow gap, and so a splitting of that size doesn't show a real distortion. A guest's move off its site may be false too. Orbitals are Kohn–Sham ones at the supercell's one k-point, which misses the band edges, and count from that functional's own valence-band top with no correction for the cell's charge, so they aren't transition levels. The nearest atoms needn't all be bonded.", "host_band_edges_on_r²SCAN's_structure_with_the_mean_potentials_aligned": {"r²SCAN": {"valence_band_top_eV": 0.0, "conduction_band_bottom_eV": 5.95}, "HSE06": {"valence_band_top_eV": -0.82, "conduction_band_bottom_eV": 6.43}}, "host_static_permittivity_in_r²SCAN_principal_values": [11.6, 11.6, 11.6], "r²SCAN": {"moments_and_shares": "within VASP's atomic spheres", "nearest_atoms_of_the_replaced_atom_Å": {"O": [1.63, 1.63, 1.63, 1.63]}, "by_charge": {"+2": {"is_settled": false, "no_atom_moved_in_this_functional": true, "guest_off_its_site_Å": 0.0, "largest_move_of_a_host_atom_Å": 0.13, "the_cell's_moment_μB": 0, "highest_filled_orbital": {"eV": -0.06, "percent_on_the_guest": 1}, "lowest_empty_orbital": {"eV": -0.05, "percent_on_the_guest": 42}}, "+1": {"is_settled": false, "no_atom_moved_in_this_functional": true, "guest_off_its_site_Å": 0.0, "largest_move_of_a_host_atom_Å": 0.13, "the_cell's_moment_μB": 1, "moment_on_the_guest_μB": 0.6, "highest_filled_orbital": {"eV": -0.06, "percent_on_the_guest": 0}, "lowest_empty_orbital": {"eV": 0.55, "percent_on_the_guest": 53}}, "0": {"is_settled": false, "nearest_atoms_Å": {"O": [1.75, 1.75, 1.75, 1.75]}, "guest_off_its_site_Å": 0.0, "largest_move_of_a_host_atom_Å": 0.23, "the_cell's_moment_μB": 2, "moment_on_the_guest_μB": 1.21, "highest_filled_orbital": {"eV": 0.31, "percent_on_the_guest": 34}, "lowest_empty_orbital": {"eV": 1.17, "percent_on_the_guest": 46}}, "-1": {"nearest_atoms_Å": {"O": [1.79, 1.79, 1.79, 1.79]}, "guest_off_its_site_Å": 0.0, "largest_move_of_a_host_atom_Å": 0.19, "the_cell's_moment_μB": 3, "moment_on_the_guest_μB": 1.95, "highest_filled_orbital": {"eV": 0.85, "percent_on_the_guest": 45}, "lowest_empty_orbital": {"eV": 2.37, "percent_on_the_guest": 71}}, "-2": {"nearest_atoms_Å": {"O": [1.84, 1.84, 1.87, 1.87]}, "guest_off_its_site_Å": 0.1, "largest_move_of_a_host_atom_Å": 0.3, "the_cell's_moment_μB": 2, "moment_on_the_guest_μB": 1.61, "highest_filled_orbital": {"eV": 2.73, "percent_on_the_guest": 77}, "lowest_empty_orbital": {"eV": 4.74, "percent_on_the_guest": 80}}, "-3": {"nearest_atoms_Å": {"O": [1.88, 1.88, 1.9, 1.9]}, "guest_off_its_site_Å": 0.04, "largest_move_of_a_host_atom_Å": 0.36, "the_cell's_moment_μB": 1, "moment_on_the_guest_μB": 0.94, "highest_filled_orbital": {"eV": 4.95, "percent_on_the_guest": 82}, "lowest_empty_orbital": {"eV": 5.97, "percent_on_the_guest": 0}}, "-4": {"nearest_atoms_Å": {"O": [1.77, 1.86, 2.24, 2.25]}, "guest_off_its_site_Å": 0.8, "largest_move_of_a_host_atom_Å": 0.94, "the_cell's_moment_μB": 0, "highest_filled_orbital": {"eV": 4.16, "percent_on_the_guest": 82}, "lowest_empty_orbital": {"eV": 5.91, "percent_on_the_guest": 1}}}}, "HSE06": {"moments_and_shares": "Hirshfeld's and Voronoi's, in our DFT code", "nearest_atoms_of_the_replaced_atom_Å": {"O": [1.62, 1.62, 1.62, 1.62]}, "by_charge": {"+2": {"nearest_atoms_Å": {"O": [1.75, 1.75, 1.88]}, "guest_off_its_site_Å": 0.29, "largest_move_of_a_host_atom_Å": 0.59, "the_cell's_moment_μB": 6, "moment_on_the_guest_μB": 2.15, "highest_filled_orbital": {"eV": -0.05, "percent_on_the_guest": 0}, "lowest_empty_orbital": {"eV": 1.59, "percent_on_the_guest": 9}}, "+1": {"guest_off_its_site_Å": 0.0, "largest_move_of_a_host_atom_Å": 0.12, "the_cell's_moment_μB": 1, "moment_on_the_guest_μB": 0.6, "highest_filled_orbital": {"eV": -0.06, "percent_on_the_guest": 0}, "lowest_empty_orbital": {"eV": 1.75, "percent_on_the_guest": 40}}, "0": {"nearest_atoms_Å": {"O": [1.73, 1.73, 1.72, 1.73]}, "guest_off_its_site_Å": 0.0, "largest_move_of_a_host_atom_Å": 0.21, "the_cell's_moment_μB": 2, "moment_on_the_guest_μB": 1.32, "highest_filled_orbital": {"eV": 0.09, "percent_on_the_guest": 14}, "lowest_empty_orbital": {"eV": 2.37, "percent_on_the_guest": 42}}, "-1": {"nearest_atoms_Å": {"O": [1.78, 1.78, 1.78, 1.78]}, "guest_off_its_site_Å": 0.0, "largest_move_of_a_host_atom_Å": 0.18, "the_cell's_moment_μB": 3, "moment_on_the_guest_μB": 2.11, "highest_filled_orbital": {"eV": 0.55, "percent_on_the_guest": 18}, "lowest_empty_orbital": {"eV": 4.11, "percent_on_the_guest": 69}}, "-2": {"nearest_atoms_Å": {"O": [1.83, 1.83, 1.87, 1.87]}, "guest_off_its_site_Å": 0.11, "largest_move_of_a_host_atom_Å": 0.3, "the_cell's_moment_μB": 2, "highest_filled_orbital": {"eV": 2.2, "percent_on_the_guest": 63}, "lowest_empty_orbital": {"eV": 6.81, "percent_on_the_guest": 61}}, "-3": {"nearest_atoms_Å": {"O": [1.89, 1.89, 1.91, 1.91]}, "guest_off_its_site_Å": 0.04, "largest_move_of_a_host_atom_Å": 0.37, "the_cell's_moment_μB": 1, "moment_on_the_guest_μB": 0.93, "highest_filled_orbital": {"eV": 5.04, "percent_on_the_guest": 77}, "lowest_empty_orbital": {"eV": 7.25, "percent_on_the_guest": 0}}}}, "DD-RSH-CAM": {"moments_and_shares": "Hirshfeld's and Voronoi's, in our DFT code", "nearest_atoms_of_the_replaced_atom_Å": {"O": [1.61, 1.61, 1.61, 1.61]}, "by_charge": {"+2": {"nearest_atoms_Å": {"O": [1.78, 1.78, 1.89]}, "guest_off_its_site_Å": 0.32, "largest_move_of_a_host_atom_Å": 0.63, "the_cell's_moment_μB": 6, "moment_on_the_guest_μB": 2.37, "highest_filled_orbital": {"eV": -0.03, "percent_on_the_guest": 0}, "lowest_empty_orbital": {"eV": 3.85, "percent_on_the_guest": 8}}, "+1": {"nearest_atoms_Å": {"O": [1.84, 1.84]}, "guest_off_its_site_Å": 0.25, "largest_move_of_a_host_atom_Å": 0.24, "the_cell's_moment_μB": 5, "moment_on_the_guest_μB": 2.38, "highest_filled_orbital": {"eV": -0.02, "percent_on_the_guest": 0}, "lowest_empty_orbital": {"eV": 3.92, "percent_on_the_guest": 8}}, "0": {"nearest_atoms_Å": {"O": [1.74, 1.75, 1.75, 1.87]}, "guest_off_its_site_Å": 0.18, "largest_move_of_a_host_atom_Å": 0.23, "the_cell's_moment_μB": 4, "moment_on_the_guest_μB": 2.38, "highest_filled_orbital": {"eV": 0.15, "percent_on_the_guest": 3}, "lowest_empty_orbital": {"eV": 4.1, "percent_on_the_guest": 6}}, "-1": {"nearest_atoms_Å": {"O": [1.78, 1.78, 1.78, 1.78]}, "guest_off_its_site_Å": 0.0, "largest_move_of_a_host_atom_Å": 0.18, "the_cell's_moment_μB": 3, "moment_on_the_guest_μB": 2.38, "highest_filled_orbital": {"eV": 0.25, "percent_on_the_guest": 6}, "lowest_empty_orbital": {"eV": 7.01, "percent_on_the_guest": 75}}, "-2": {"nearest_atoms_Å": {"O": [1.84, 1.84, 1.88, 1.88]}, "guest_off_its_site_Å": 0.1, "largest_move_of_a_host_atom_Å": 0.31, "the_cell's_moment_μB": 2, "moment_on_the_guest_μB": 1.81, "highest_filled_orbital": {"eV": 1.39, "percent_on_the_guest": 42}, "lowest_empty_orbital": {"eV": 8.87, "percent_on_the_guest": 0}}}}}, "structure": {"host": {"relaxed_in": "r²SCAN", "relaxed_by": "our DFT code", "origin_choice": 2, "cell": {"a": 6.581, "c": 5.971}, "sites": [["Hf", "4a", 0, 0.75, 0.125], ["Si", "4b", 0, 0.25, 0.375], ["O", "16h", 0, 0.0654, 0.1948]], "starting_structure": "a measured one from the Crystallography Open Database"}, "defect_in_r²SCAN": {"supercell_vectors_Å": [[6.581, -6.581, 5.971], [6.581, 6.581, 5.971], [-6.581, -6.581, 5.971]], "the_16_nearest_atoms_from_the_guest_by_charge_Å": {"+2, not settled": [["O", 0.0, 1.21, -1.2], ["O", 1.21, -0.02, 1.2], ["O", -1.21, -0.01, 1.2], ["O", 0.0, -1.21, -1.2], ["Hf", 0.0, 0.0, 3.06], ["Hf", 0.0, 0.0, -3.06], ["O", 0.0, 2.06, 2.58], ["O", 2.06, 0.0, -2.58], ["O", -2.07, 0.0, -2.58], ["O", 0.0, -2.07, 2.59], ["O", 3.26, 1.21, -0.41], ["O", -3.27, 1.21, -0.41], ["O", 1.21, 3.27, 0.41], ["O", 1.21, -3.27, 0.41], ["O", -1.21, 3.27, 0.41], ["O", -3.27, -1.21, -0.41]], "+1, not settled": [["O", 0.0, 1.2, -1.21], ["O", 1.2, 0.0, 1.21], ["O", 0.0, -1.2, -1.21], ["O", -1.2, 0.0, 1.21], ["Hf", 0.0, 0.0, 3.06], ["Hf", 0.0, 0.0, -3.06], ["O", 0.0, 2.07, 2.58], ["O", -2.07, 0.0, -2.58], ["O", 2.07, 0.0, -2.58], ["O", 0.0, -2.07, 2.59], ["O", 3.27, 1.21, -0.4], ["O", 1.21, 3.27, 0.4], ["O", -3.27, -1.21, -0.4], ["O", -1.21, -3.27, 0.4], ["O", -3.27, 1.21, -0.4], ["O", 1.21, -3.27, 0.41]], "0, not settled": [["O", 0.17, -1.23, -1.23], ["O", -1.23, 0.17, 1.23], ["O", -0.17, 1.23, -1.23], ["O", 1.23, -0.17, 1.23], ["Hf", 0.0, 0.0, 3.02], ["Hf", 0.0, 0.0, -3.02], ["O", 2.08, 0.04, -2.59], ["O", -0.04, -2.09, 2.59], ["O", 0.04, 2.08, 2.59], ["O", -2.09, -0.04, -2.6], ["O", 3.25, 1.2, -0.39], ["O", 1.2, 3.25, 0.39], ["O", -3.25, -1.2, -0.39], ["O", -1.2, -3.25, 0.39], ["O", -3.29, 1.22, -0.42], ["O", 1.22, -3.29, 0.42]], "-1": [["O", 0.0, -1.28, -1.25], ["O", -1.28, 0.0, 1.25], ["O", 0.0, 1.28, -1.25], ["O", 1.28, 0.0, 1.25], ["Hf", 0.0, 0.0, -2.98], ["Hf", 0.0, 0.0, 2.98], ["O", 0.0, 2.09, 2.59], ["O", 2.09, 0.0, -2.59], ["O", 0.0, -2.09, 2.59], ["O", -2.09, 0.0, -2.59], ["O", 3.27, 1.22, -0.41], ["O", 1.22, 3.27, 0.41], ["O", -1.22, -3.27, 0.41], ["O", -3.28, 1.22, -0.41], ["O", 1.22, -3.27, 0.41], ["O", -3.27, -1.22, -0.41]], "-2": [["O", -1.24, 0.13, 1.36], ["O", 0.14, -1.24, -1.35], ["O", 0.11, 1.34, -1.3], ["O", 1.35, 0.1, 1.3], ["Hf", 0.09, 0.06, -2.98], ["Hf", 0.07, 0.08, 2.98], ["O", -2.02, 0.07, -2.59], ["O", 0.07, -2.03, 2.6], ["O", 0.08, 2.18, 2.61], ["O", -3.18, -1.15, -0.41], ["O", -1.14, -3.19, 0.41], ["O", 2.19, 0.07, -2.62], ["O", -3.19, 1.29, -0.41], ["O", 1.3, -3.2, 0.41], ["Si", -3.2, 0.07, -1.48], ["Si", 0.08, -3.21, 1.48]], "-3": [["O", 0.24, -1.29, -1.35], ["O", -1.29, 0.24, 1.35], ["O", 1.34, -0.15, 1.34], ["O", -0.15, 1.34, -1.34], ["Hf", 0.03, 0.03, 2.92], ["Hf", 0.03, 0.03, -2.92], ["O", -2.08, -0.03, -2.61], ["O", -0.03, -2.08, 2.61], ["O", 0.1, 2.15, 2.61], ["O", 2.15, 0.1, -2.61], ["O", -3.23, -1.18, -0.4], ["O", -1.18, -3.23, 0.4], ["O", 1.27, -3.26, 0.44], ["O", -3.26, 1.27, -0.44], ["O", 3.29, 1.24, -0.4], ["O", 1.24, 3.29, 0.4]], "-4": [["O", 0.58, -1.15, 1.22], ["O", -0.6, 1.04, -1.42], ["O", -0.72, -1.55, -1.44], ["O", -2.01, -0.26, 0.98], ["Hf", 2.37, -0.28, 1.22], ["Hf", -0.72, -0.34, 2.56], ["O", 2.73, 0.98, -0.68], ["Si", 2.57, -0.27, -1.7], ["O", 2.62, -1.52, -0.67], ["O", -0.73, 1.83, 2.41], ["O", 0.52, 3.07, 0.21], ["Hf", -0.71, -0.29, -3.03], ["O", 1.41, -0.27, -2.82], ["Si", -0.71, 2.98, 1.27], ["Hf", -0.71, 2.96, -1.74], ["O", 1.37, -0.13, 3.24]]}}}, "notes": {"on all the methods": ["Charges from +2 to −4 were calculated, in a supercell of 96 atoms whose images lie 11.1 Å apart. There, at one mean-value k-point, away from Γ, VASP relaxed 85 defect structures with PBEsol, and then, with r²SCAN, the best at each charge that the defect held. A relaxation stops, often at its first step in the second functional, once it is predicted to gain under 4 meV more in the first or 8 meV in the second (16 after its first step), and that gain is counted. One that runs out of steps may have up to 50 meV left. The size correction (after Kumagai and Oba) uses a static permittivity of 11.6. Of the structures in PBEsol, 44 began from random distortions, at charges of +2, +1, 0, −1, −2, −3 and −4, and two of these came to no usable end. Where PBEsol left other forms near the best there, the lowest few were relaxed in r²SCAN too. Last, four in PBEsol began from the best structure of a nearby charge. That stage found no clearly lower state that is counted.", "With r²SCAN, VASP also ran the states that are stable or nearly so in a larger supercell, of 252 atoms whose images lie 14.5 Å apart, but not every run there finished and came to rest. So they all keep the first cell's energies.", "Only the nearest neighbours are listed, so longer bonds may be left out.", "Every value leaves out spin–orbit coupling, which in r²SCAN hardly changes the host's gap.", "The host was relaxed with its symmetry kept. On a coarser k-mesh that both codes took, VASP's gap with the supercell's PAW files differs from our DFT code's in HSE06 by −0.108 eV (−1.5%), and in DD-RSH-CAM by −0.195 eV (−2.2%). The conduction-band bottom is set by our DFT code's gap, so depths below it from VASP's cells would change by as much against VASP's own.", "DD-RSH-CAM's share of exact exchange comes from the electronic permittivity in r²SCAN, and wasn't made self-consistent. Fitted to the screening in the random-phase approximation on r²SCAN's bands, its inverse range is 1.49 Å⁻¹.", "The search can still miss a lower structure. In 91 settled defects of a random sample, twelve further random starting structures at each charge that they held lowered the least energy at some Fermi level by over 0.1 eV in 11, in r²SCAN's first supercell. The median of those falls was 0.4 eV (17% of the gap), and the largest 1.9 eV. Counting unstable charges too, 27 of 424 states fell by over 0.1 eV. This record's values include no such further random structures.", "To scale any error here, 0.1 eV is 1.4% of this crystal's gap in HSE06. The tests and other runs of ours that the methods' notes cite mostly used earlier builds of the programs."], "on r²SCAN": ["At a charge of +2, r²SCAN in our DFT code has a state with a net moment of 2.0 μB that lies 0.29 eV lower on the same structure. It has a carrier in a wide orbital, which that functional's narrow gap favours, so it may be false.", "Aligned by the mean electrostatic potential, HSE06's valence-band top lies 0.82 eV below r²SCAN's, and its conduction-band bottom 0.48 eV above r²SCAN's, whose gap is 5.95 eV with the supercell's settings. Unless it is said below, a deep level stays put while those edges move, so its depth changes by that edge's shift.", "At a charge of −2, with two unpaired electrons and 83% of the atoms' spin on one Ni, it has 4 O at 1.84 to 1.87 Å, where Si had 4 O at 1.62 Å. At a charge of −3, with one unpaired electron and 86% of the atoms' spin on one Ni, it has 4 O at 1.89 Å, where Si had 4 O at 1.62 Å. At a charge of −1, with three unpaired electrons and 67% of the atoms' spin on one Ni, it has 4 O at 1.79 Å, where Si had 4 O at 1.62 Å. At a charge of 0, with two unpaired electrons and 64% of the atoms' spin on one Ni, it has 4 O at 1.75 Å, where Si had 4 O at 1.62 Å. At a charge of −4, it has 2 O at 1.77 to 1.86 Å, where Si had 4 O at 1.62 Å (of which 2 O are now 2.24 Å away), and lies 0.8 Å off the site, and one O atom has moved 0.9 Å off its site.", "At a charge of −2 the defect can capture a hole from the valence-band top, which frees 3.84 eV. The atoms then move, by 1.8 amu^½ Å in mass-weighted distance, and give 0.92 eV to phonons, so the emission peaks at 2.93 eV. Of that relaxation, 0.35 eV is the correction for the cell's size, mostly for the ions' polarisation beyond it. The motion and its forces are only those within the cell. By the forces that set off that motion, the phonons' mean energy is 80 meV, and so the Huang–Rhys factor is 11. That makes the band 0.64 eV wide at half its height in the cold, and 0.67 eV at 300 K. The two states' parabolas cross 2.3 eV up, which is the classical barrier to capture without light. Any error in HSE06's gap passes into these energies. Stiff modes rule the phonons' mean energy, so the Huang–Rhys factor is a lower bound. This isn't the light of a transition within Ni's own d or f shells, which wasn't calculated. The hole is taken from its band's edge, though by this method it first traps itself in this crystal, by 0.36 eV, which would lower the zero-phonon line by as much. In our tests of an earlier version of this method in GaN, emission peaks were 0.15 to 0.9 eV too low, or 4 to 26% of its gap.", "At a charge of 0 at least one starting structure didn't settle, or moved atoms too far out for this cell, and is left out. Where Ni has a partly filled d or f shell, its levels are less sure, since r²SCAN misplaces such a shell. The spin isn't settled, since with three unpaired electrons the charge of +1 lies only about 0.06 eV higher than with one; and with four unpaired electrons the charge of 0 lies only about 0.01 eV higher than with two. At a charge of +2 a state with two unpaired electrons lay lowest in PBEsol, but had some of its charge in a band. So the one that was kept, with no unpaired electrons, may be an excited state, and that charge more stable than it seems. That near the valence-band top, and at so high a charge, (+2/+1) may not lie in the gap at all, given the error of the correction for the cell's size. No sure result came of the search for a distortion that traps a hole at a charge of −4, so a lower state at a charge of −3 may have been missed.", "These further numbers aren't settled. At a charge of −3 the search for a trapped hole found one that is bound by 6.27 eV, but its level reached the gap's other edge, where this method can't follow it.", "O₂ is taken as no richer than at 1000 K and 1 bar, and all else is at 0 K. With the Fermi level less than 2.94 eV below the conduction-band bottom its energy is below zero, so it would form until it had pushed the Fermi level back.", "The size correction reaches 2.5 eV, so the energy at a charge of −3 and −4 is less sure. The level (+2/+1) lies inside r²SCAN's own valence band, and would leave the gap if it moved with that edge to HSE06's. The level (−3/−4) lies inside r²SCAN's own conduction band, and would leave the gap if it moved with that edge to HSE06's. By this method, the last hole at a charge of +2 is bound hardly more deeply, if at all, than one that traps itself in the perfect crystal, which gains 0.36 eV with its self-interaction avoided. So it may belong or pass to the host, and that charge may not be stable. By this method, the last electron at a charge of −4 is bound hardly more deeply, if at all, than one that traps itself in the perfect crystal, which gains 0.55 eV with its self-interaction avoided. So it may belong or pass to the host, and that charge may not be stable. Its structure at a charge of +2 and +1 isn't described here, and may differ by bonds that are broken or made. HSE06 often makes so wide a gap too narrow, by a few tenths of an eV or, in the widest, by over 2 eV, so levels may lie further from one edge or both than is given, and one just inside the true gap may be missed. The edges' error also passes into the formation energies of charged states, and of those with a shallow or localised carrier.", "The chemical potentials rest on energies at 0 K in r²SCAN, by our DFT code, of the elements, the host and any competing phases, each relaxed within its symmetry and searched for lower magnetic states in small cells. Those phases were picked from lists of known and predicted crystals by earlier calculations and learned potentials' estimates, so one may have been missed. Unmeasured cells that seem to be only the host with a little of the guest weren't counted."], "on HSE06": ["Our DFT code then relaxed the perfect cell and 15 of the defect's structures in HSE06, on the same lattice. The perfect cell's atoms moved by up to 0.01 Å, which gained 0.07 eV, and the defect's structures were given the same moves beforehand. The valence-band top and the gap of 7.24 eV are HSE06's by our DFT code for the crystal's own cell, whose atoms were relaxed likewise, but on a k-mesh and with its symmetry kept. That hardly changed the gap.", "At each structure's end our DFT code searched for a lower electronic state, with the net spin free. The atoms were held in that search, so it can miss a state that is lower only once they have moved. For the states that count it found none more than 0.03 eV lower.", "At a charge of +2 the defect was also relaxed from the structure and spin that it has in DD-RSH-CAM, which gave the state that counts, whose gain on relaxing is from there. At a charge of +1 the defect was also relaxed from the structure and spin that it has in DD-RSH-CAM, which gave no clearly lower state that it holds tightly. At a charge of 0 the defect was also relaxed from the structure and spin that it has in DD-RSH-CAM, which gave no clearly lower state that it holds tightly. At a charge of −4 the defect was also relaxed from the structure and spin that it has in DD-RSH-CAM, which gave the state that counts, whose gain on relaxing is from there.", "As the Fermi level rises through the gap, the defect's charge goes from +2 to +1, then 0, then −1, then −2, then −3. (+2/+1) lies 0.03 eV above the valence-band top and 7.21 eV below the conduction-band bottom. (+1/0) lies 0.49 eV above the valence-band top and 6.75 eV below the conduction-band bottom. (0/−1) lies 1.28 eV above the valence-band top and 5.97 eV below the conduction-band bottom. (−1/−2) lies 3.59 eV above the valence-band top and 3.66 eV below the conduction-band bottom. (−2/−3) lies 6.81 eV above the valence-band top and 0.43 eV below the conduction-band bottom.", "Counting from the valence-band top, the study from r²SCAN's energies, in the same gap, has (+2/+1) at 0.18 eV; (+1/0) at 1.05 eV; (0/−1) at 1.83 eV; (−1/−2) at 3.84 eV; (−2/−3) at 6.46 eV; (−3/−4) at 6.82 eV.", "At a charge of −2, with two unpaired electrons and 84% of the atoms' spin on one Ni, it has 4 O at 1.83 to 1.87 Å, where Si had 4 O at 1.62 Å. At a charge of −1, with three unpaired electrons and 70% of the atoms' spin on one Ni, it has 4 O at 1.78 Å, where Si had 4 O at 1.62 Å. At a charge of −3, with one unpaired electron and 90% of the atoms' spin on one Ni, it has 4 O at 1.90 Å, where Si had 4 O at 1.62 Å. At a charge of 0, with two unpaired electrons and 66% of the atoms' spin on one Ni, it has 4 O at 1.73 Å, where Si had 4 O at 1.62 Å.", "At a charge of −4 it can rearrange, but the best such structure that was found misses being stable by 0.08 eV where it comes nearest: it has 2 O at 1.78 to 1.87 Å, where Si had 4 O at 1.62 Å (of which 2 O are now 2.22 to 2.25 Å away), and lies 0.8 Å off the site, and one O atom has moved 1.0 Å off its site.", "The defect's own relaxation in HSE06 gained 0.07 eV at +2, 0.03 eV at +1, 0.02 eV at 0, 0.01 eV at −1, 0.02 eV at −2, 0.03 eV at −3 and 0.14 eV at −4.", "At a charge of −1 the defect can capture an electron from the conduction-band bottom, which frees 3.66 eV. The atoms then move, by 2.0 amu^½ Å in mass-weighted distance, and give 1.00 eV to phonons, so the emission peaks at 2.66 eV. Of that relaxation, 0.35 eV is the correction for the cell's size, mostly for the ions' polarisation beyond it. The motion and its forces are only those within the cell. By the forces that set off that motion, the phonons' mean energy is 86 meV, and so the Huang–Rhys factor is 12. That makes the band 0.69 eV wide at half its height in the cold, and 0.72 eV at 300 K. The two states' parabolas cross 1.8 eV up, which is the classical barrier to capture without light. Any error in HSE06's gap passes into these energies. Stiff modes rule the phonons' mean energy, so the Huang–Rhys factor is a lower bound. This isn't the light of a transition within Ni's own d or f shells, which wasn't calculated. This hybrid's light, as it's calculated here, wasn't checked against measurement.", "At a charge of 0 at least one starting structure didn't settle, or moved atoms too far out for this cell, and is left out. Where Ni has a partly filled d or f shell, its levels are less sure, since its starting structures and spins come from semilocal functionals, and a hybrid too can misplace such a shell. That near the valence-band top, and at so high a charge, (+2/+1) may not lie in the gap at all, given the error of the correction for the cell's size. No sure result came of the search for a distortion that traps a hole at a charge of −4, so a lower state at a charge of −3 may have been missed.", "In the study in r²SCAN, the last hole at a charge of +2 is bound hardly more deeply, if at all, than one that traps itself in the perfect crystal, which gains 0.36 eV with its self-interaction avoided. So it may belong or pass to the host, and that charge may not be stable. HSE06 often makes so wide a gap too narrow, by a few tenths of an eV or, in the widest, by over 2 eV, so levels may lie further from one edge or both than is given, and one just inside the true gap may be missed.", "The search can miss holes that are trapped on separate anions, and the hybrid was given a further start for them only where its notes say so, on one choice of atoms. So a state with several holes may lie lower than any here, by some tenths of an eV or more, which would move or add levels on the valence band's side."], "on DD-RSH-CAM": ["Our DFT code then relaxed the perfect cell and 14 of the defect's structures in DD-RSH-CAM, on the same lattice. The perfect cell's atoms moved by up to 0.01 Å, which gained 0.30 eV, and the defect's structures were given the same moves beforehand. The valence-band top and the gap of 8.89 eV are DD-RSH-CAM's by our DFT code for the crystal's own cell, whose atoms were relaxed likewise, but on a k-mesh and with its symmetry kept. That narrowed the gap by 0.03 eV. DD-RSH-CAM's share of exact exchange falls from 100% at short range to 27% at long range, which is the inverse of the crystal's electronic permittivity, and is half way between at 0.3 Å. Where a band edge is made of d levels whose shell isn't full, DD-RSH-CAM's gap can be far too wide: by 1 to 3 eV in the monoxides from MnO to NiO (Liu et al., 2020, J. Phys.: Condens. Matter 32, 015502). In our tests it is 0.7 eV too wide in TiO₂, whose shell is empty, and in LiCoO₂, whose cobalt has no moment, it is 6.5 eV where HSE06 gives 4.2.", "At each structure's end our DFT code searched for a lower electronic state, with the net spin free. The atoms were held in that search, so it can miss a state that is lower only once they have moved. At a charge of +2 the state that counts is that search's, with six unpaired electrons, and lies 0.27 eV below the state with two unpaired electrons from which the search began, which is part of its gain on relaxing. At a charge of +1 the state that counts is that search's, with five unpaired electrons, and lies 0.12 eV below the state with three unpaired electrons from which the search began, which is part of its gain on relaxing. At a charge of 0 the state that counts is that search's, with four unpaired electrons, and lies 0.08 eV below the state with two unpaired electrons from which the search began, which is part of its gain on relaxing. At a charge of −4 the state that counts is that search's, with opposed moments and no net spin, and lies 0.58 eV below the state with no net spin from which the search began, which is part of its gain on relaxing.", "At a charge of +2 the defect was also relaxed from the structure and spin that it has in HSE06, which gave no clearly lower state that it holds tightly. At a charge of 0 the defect was also relaxed from the structure and spin that it has in HSE06, which gave no clearly lower state that it holds tightly. At a charge of −4 the defect was also relaxed from the structure and spin that it has in HSE06, which gave no clearly lower state that it holds tightly.", "As the Fermi level rises through the gap, the defect's charge goes from +2 to +1, then 0, then −1, then −2. (+2/+1) lies 1.22 eV above the valence-band top and 7.67 eV below the conduction-band bottom. (+1/0) lies 1.73 eV above the valence-band top and 7.16 eV below the conduction-band bottom. (0/−1) lies 2.11 eV above the valence-band top and 6.78 eV below the conduction-band bottom. (−1/−2) lies 4.45 eV above the valence-band top and 4.45 eV below the conduction-band bottom.", "Counting from the valence-band top, the study from r²SCAN's energies, in HSE06's gap of 7.2 eV, has (+2/+1) at 0.18 eV; (+1/0) at 1.05 eV; (0/−1) at 1.83 eV; (−1/−2) at 3.84 eV; (−2/−3) at 6.46 eV; (−3/−4) at 6.82 eV. That puts (+2/+1) 7.06 eV, (+1/0) 6.19 eV, (0/−1) 5.41 eV, (−1/−2) 3.40 eV, (−2/−3) 0.79 eV and (−3/−4) 0.42 eV below HSE06's conduction-band bottom.", "At a charge of −2, with two unpaired electrons and 91% of the atoms' spin on one Ni, it has 4 O at 1.84 to 1.88 Å, where Si had 4 O at 1.61 Å. At a charge of −1, with three unpaired electrons and 79% of the atoms' spin on one Ni, it has 4 O at 1.78 Å, where Si had 4 O at 1.61 Å. At a charge of 0, with four unpaired electrons and 59% of the atoms' spin on one Ni, it has 4 O at 1.74 to 1.87 Å, where Si had 4 O at 1.61 Å.", "At a charge of −4 it can rearrange, but the best such structure that was found misses being stable by 0.42 eV where it comes nearest: it has 4 O at 1.85 to 2.24 Å, where Si had 4 O at 1.61 Å, and lies 0.7 Å off the site, and one O atom has moved 1.0 Å off its site.", "The defect's own relaxation in DD-RSH-CAM gained 1.70 eV at +2, 1.27 eV at +1, 1.10 eV at 0, 0.01 eV at −1, 0.04 eV at −2, 0.12 eV at −3 and 0.67 eV at −4.", "At a charge of −2 the defect can capture a hole from the valence-band top, which frees 4.45 eV. The atoms then move, by 1.9 amu^½ Å in mass-weighted distance, and give 1.17 eV to phonons, so the emission peaks at 3.27 eV. Of that relaxation, 0.36 eV is the correction for the cell's size, mostly for the ions' polarisation beyond it. The motion and its forces are only those within the cell. By the forces that set off that motion, the phonons' mean energy is 87 meV, and so the Huang–Rhys factor is 14. That makes the band 0.75 eV wide at half its height in the cold, and 0.78 eV at 300 K. The two states' parabolas cross 2.3 eV up, which is the classical barrier to capture without light. Any error in DD-RSH-CAM's gap passes into these energies. Stiff modes rule the phonons' mean energy, so the Huang–Rhys factor is a lower bound. This isn't the light of a transition within Ni's own d or f shells, which wasn't calculated. This hybrid's light, as it's calculated here, wasn't checked against measurement.", "At a charge of 0 at least one starting structure didn't settle, or moved atoms too far out for this cell, and is left out. Where Ni has a partly filled d or f shell, its levels are less sure, since its starting structures and spins come from semilocal functionals, and a hybrid too can misplace such a shell. No sure result came of the search for a distortion that traps a hole at a charge of −4, so a lower state at a charge of −3 may have been missed.", "In the study in r²SCAN, the last hole at a charge of +2 is bound hardly more deeply, if at all, than one that traps itself in the perfect crystal, which gains 0.36 eV with its self-interaction avoided. So it may belong or pass to the host, and that charge may not be stable.", "The search can miss holes that are trapped on separate anions, and the hybrid was given a further start for them only where its notes say so, on one choice of atoms. So a state with several holes may lie lower than any here, by some tenths of an eV or more, which would move or add levels on the valence band's side."]}, "run_times": ["HSE06 single point, with a search for lower states, in our DFT code, 2 runs (96 atoms): 1,810 to 2,069 s each on 8 vCPUs (Intel Xeon).", "HSE06 relaxation, with a search for lower states, in our DFT code, 17 runs (96 atoms): 587 to 16,089 s each on 8 vCPUs (AMD EPYC, Intel Xeon).", "HSE06 band edges of the host in our DFT code (12 atoms): 18 s on 16 vCPUs (AMD EPYC).", "HSE06 relaxation of the host's own cell in our DFT code (12 atoms): 39 s on 8 vCPUs (AMD EPYC).", "HSE06 band edges of the host in our DFT code (12 atoms): 88 s on 8 vCPUs (Intel Xeon).", "DD-RSH-CAM single point, with a search for lower states, in our DFT code, 2 runs (96 atoms): 1,688 to 2,568 s each on 8 vCPUs (AMD EPYC, Intel Xeon).", "DD-RSH-CAM relaxation, with a search for lower states, in our DFT code, 15 runs (96 atoms): 1,277 to 27,230 s each on 8 vCPUs (AMD EPYC, Intel Xeon).", "DD-RSH-CAM band edges of the host in our DFT code (12 atoms): 33 s on 16 vCPUs (AMD EPYC).", "DD-RSH-CAM relaxation of the host's own cell in our DFT code (12 atoms): 637 s on 8 vCPUs (Intel Xeon).", "DD-RSH-CAM band edges of the host in our DFT code (12 atoms): 148 s on 8 vCPUs (Intel Xeon).", "HSE06 single point of a reference in our DFT code, 2 runs (1 to 2 atoms): 11 to 104 s each on 8 vCPUs (AMD EPYC).", "r²SCAN single point, with a search for lower states, in our DFT code, 8 runs (96 atoms): 97 to 766 s each on 8 vCPUs (AMD EPYC, Intel Xeon).", "r²SCAN single point of a reference in our DFT code, 2 runs (1 to 2 atoms): 3 to 5 s each on 8 vCPUs (AMD EPYC).", "G₀W₀ of the host in our DFT code (12 atoms): 10 s on 16 vCPUs (AMD EPYC).", "G₀W₀ of a doped supercell in our DFT code (96 atoms): 67 s on 16 vCPUs (AMD EPYC)."]}